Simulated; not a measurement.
{"formula": "YHf3Ru4", "space_group": "R-3m", "property": "Mössbauer parameters", "of": {"nucleus": "99Ru"}, "method": {"name": "r²SCAN", "program": "dft", "known_error": "In our tests its isomer shifts missed 11 measured ones by 0.06 mm/s on average, of a range of 1.9."}, "notes": ["The parameters are for atoms at rest. Velocities are for the γ ray of 89.4 keV. The coupling is eQVzz, for the excited level's tabulated quadrupole moment Q of +231 mb (Stone, IAEA, INDC(NDS)-0833, 2021). A site's number counts its element's sites in the structure's order.", "The isomer shift is against Ru metal, from the density at the nucleus by a straight line that is fitted to the measured shifts of 11 sites. Four of those are complex ions, which we calculated in salts of our own choice. We haven't compared this nucleus's calculated couplings with measured ones.", "Spin–orbit coupling is left out, which can move the gradients at and beside Hf. In our tests it moved some heavy elements' by next to nothing, and Bi's in Bi₂Se₃ by over half."], "structure": {"cell": {"a": 4.616, "c": 22.723}, "sites": [["Y", "3a", 0, 0, 0], ["Hf", "3b", 0, 0, 0.5], ["Hf", "6c", 0, 0, 0.2485], ["Ru", "6c", 0, 0, 0.128], ["Ru", "6c", 0, 0, 0.3787]], "relaxed_in": "r²SCAN", "starting_structure": "a calculated one from the Alexandria database"}, "values": {"sites": {"Ru1": {"isomer_shift_mm_per_s": -0.11, "quadrupole_coupling_mm_per_s": 0.09, "Vzz_1e21_V_per_m2": 1.19, "asymmetry": 0, "Vzz_axis": "along c (along its bonds to Hf and Y)"}, "Ru2": {"isomer_shift_mm_per_s": -0.13, "quadrupole_coupling_mm_per_s": -0.08, "Vzz_1e21_V_per_m2": -1.09, "asymmetry": 0, "Vzz_axis": "along c (towards a neighbouring Hf)"}}, "mean_isomer_shift_mm_per_s": -0.12}, "ground_state": {"method": "r²SCAN", "program": "dft", "energy_above_hull_meV_per_atom": 21, "magnetic_order": "none"}, "notes_on_the_results": {"notes": ["By Löwdin's projections, Ru1's d orbitals hold 7.43 electrons, and dxy + dx²−y² − (dxz + dyz)/2 − dz² is −0.04, with z along the axis of Vzz; Ru2's d orbitals hold 7.48 electrons, and dxy + dx²−y² − (dxz + dyz)/2 − dz² is +0.05, with z along the axis of Vzz. These counts move charge from anions to cations, so they compare only between sites with like neighbours, and to about 0.03 electron. A positive imbalance makes Vzz more positive, but uneven p orbitals, which aren't counted, often outweigh it."]}, "run_times": {"this_property": ["r²SCAN single point with electric field gradients (8 atoms, 2,916 k-points): 18 s on 16 vCPUs (AMD EPYC).", "r²SCAN single point with electric field gradients (8 atoms, 1,372 k-points): 35 s on 4 vCPUs (AMD EPYC).", "r²SCAN single point (8 atoms, 784 k-points): 33 s on 4 vCPUs (AMD EPYC).", "Together these used 9.3 vCPU-minutes."]}}